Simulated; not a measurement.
{"formula": "CrSn3Se6", "space_group": "R3", "property": "magnetic ground state among collinear orders", "method": {"name": "r²SCAN+rVV10", "program": "dft", "known_error": "On metals of V to Ni other than oxides and halides in our tests, it told rightly whether a magnet has a net moment or is an antiferromagnet in 82 of 96, made strong magnets' net moments 14% too large on average, and gave moments to 13 of 22 that have no magnetic order. Its competing phases and elements may have used any of our builds. Put on one zero, their energies agreed within 0.13 meV per atom in nine of ten, but about one magnetic run in fifty ended in another state."}, "notes": ["The moments are spins alone, and a site's is that within a sphere whose radius is about 0.4 of its atom's shortest bond.", "A label such as Sn1 counts that element's sites, in the structure's order.", "The values with spin–orbit coupling rest on a further run, with no atom moved and the spins started along c. All the others leave it out.", "The polarisation is averaged over about 0.1 eV.", "Moments that are too large can reverse the polarisation's sign, as they do in iron.", "In our tests, without rVV10, r²SCAN made most magnetic metals' net moments too large, a few by over half. A weak moment can be several times too large, and even a large one may not be real.", "Without a U, r²SCAN+rVV10 can turn an insulating sulfide or selenide with moments into a metal, as r²SCAN did GaV₄S₈ in our tests, though most such metals had no gap in HSE06 either."], "caution": "Some of these results are doubtful; see the notes after them.", "structure": {"cell": {"a": 6.834, "c": 18.906}, "sites": [["Cr", "3a", 0, 0, 0], ["Sn", "3a", 0, 0, 0.2023], ["Sn", "3a", 0, 0, 0.4791], ["Sn", "3a", 0, 0, 0.6781], ["Se", "9b", 0.0493, 0.3426, 0.5908], ["Se", "9b", 0.0557, 0.6889, 0.7507]], "relaxed_in": "r²SCAN+rVV10", "starting_structure": "a calculated one from the Alexandria database"}, "values": {"magnetic_order": "ferromagnetic", "kind_of_order_is_decided_in_this_method": true, "net_moment_μB_per_formula_unit": 2.13, "magnetisation_T": 0.097, "site_moments_μB": {"Cr": 2.82, "Sn1": -0.08, "Se1": -0.11, "Se2": -0.09}, "spin_polarisation_at_fermi_level_percent": 29, "with_spin_orbit": {"sizes_of_spin_moments_μB": {"Cr": 2.82}, "net_spin_moment_μB_per_formula_unit": 2.19}, "without_it_on_the_same_k_points": {"sizes_of_spin_moments_μB": {"Cr": 2.82}, "net_spin_moment_μB_per_formula_unit": 2.18}, "list_of_orders": [{"order": "parallel spins", "energy_meV_per_magnetic_atom": 0}, {"order": "spins opposed in 1/3 of the Cr–Cr pairs at 6.83 Å and 1/6 at 7.44 Å", "energy_meV_per_magnetic_atom": 17.3}, {"order": "spins opposed in 2/3 of the Cr–Cr pairs at 6.83 Å and 1/3 at 7.44 Å", "energy_meV_per_magnetic_atom": 36}, {"order": "spins opposed in none of the Cr–Cr pairs at 6.83 Å and all at 7.44 Å", "energy_meV_per_magnetic_atom": 38}]}, "ground_state": {"method": "r²SCAN+rVV10", "program": "dft", "energy_above_hull_meV_per_atom": 105}, "notes_on_the_results": {"notes": ["By their coarse meshes of k-points, the list's energies can be several meV off.", "This is the lowest state found from eight collinear starts. The list's distances and energies, per Cr, are from rougher runs with fewer k-points, on the structure relaxed from parallel spins. With the two compared states relaxed and with the full k-points, the best other state of short period (spins opposed in 2/3 of the pairs at 6.83 Å and 1/3 at 7.44 Å) lies 28 meV per Cr higher. An order that turns over less often, as with two layers up and two down, or unevenly, as with one spin in four, lies closer to parallel spins, at +14.0 meV per Cr with the full k-points, but isn't counted as the best other state. The list leaves out further states, from +45 up.", "It isn't a half-metal: the minority spin has a gap of 0.20 eV, but the Fermi level lies 0.10 eV below it."]}}